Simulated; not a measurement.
{"formula": "Tl3PO4", "space_group": "P6_3", "property": "elastic stiffness", "method": {"name": "r²SCAN, from the stresses under strains of about 1% with the atoms relaxed, at 0 K", "program": "dft", "known_error": "In our tests of r²SCAN on semiconductors and insulators without moments, the bulk modulus was typically 6% from the measured one (167 crystals), and the shear modulus 4%, mostly too high (57)."}, "notes": ["The constants are the independent ones, in Voigt's notation, with x along a and y in the plane of a and b.", "The first three moduli are a polycrystal's, as Hill's means of Reuss's and Voigt's bounds, and they give the sound speeds and the Debye temperature. The hydrostatic bulk modulus is a single crystal's, in the limit of zero pressure. The minimum conductivity is Cahill's estimate of what vibrations alone would carry in the same solid fully disordered, at high temperature, and isn't the crystal's.", "An elastically stable crystal can still have unstable vibrations.", "The values leave out spin–orbit coupling.", "The remaining notes are on the crystal's structure and ground state.", "The gap in r²SCAN is typically 20 to 30% too narrow, by our tests.", "With spin–orbit coupling a gap in r²SCAN is usually too narrow, so it needn't be nearer the real one than the gap without."], "structure": {"cell": {"a": 8.527, "c": 5.088}, "sites": [["Tl", "6c", 0.0904, 0.3594, 0], ["P", "2b", "1/3", "2/3", 0.4871], ["O", "2b", "1/3", "2/3", 0.1794], ["O", "6c", 0.1383, 0.5374, 0.5829]], "relaxed_in": "r²SCAN", "starting_structure": "a calculated one from the Materials Project"}, "values": {"bulk_modulus_GPa": 14.0, "shear_modulus_GPa": 11.0, "young_modulus_GPa": 26.1, "poisson_ratio": 0.19, "elastically_stable": true, "elastic_constants_GPa": {"C11": 21.1, "C12": 4.0, "C13": 12.4, "C33": 39.2, "C44": 16.4}, "density_g_per_cm3": 7.34, "hydrostatic_bulk_modulus_GPa": 12.6, "bulk_modulus_bounds_GPa": [12.6, 15.4], "shear_modulus_bounds_GPa": [10.2, 11.8], "universal_anisotropy_index": 1.0, "bulk_over_shear_modulus": 1.28, "young_moduli_along_x_y_z_GPa": [17.2, 17.2, 26.9], "linear_compressibilities_along_x_y_z_per_TPa": [39.6, 39.6, 0.44], "longitudinal_sound_speed_km_per_s": 1.98, "transverse_sound_speed_km_per_s": 1.22, "mean_sound_speed_km_per_s": 1.35, "debye_temperature_K": 148, "minimum_lattice_thermal_conductivity_W_per_m_K": 0.33}, "ground_state": {"method": "r²SCAN", "program": "dft", "energy_above_hull_meV_per_atom": 0, "magnetic_order": "none"}, "run_times": {"this_property": ["r²SCAN relaxation in a fixed cell for the elastic constants, 5 runs (16 atoms, 96 k-points): from 12 s (3 steps) to 59 s (6 steps) on 16 vCPUs (AMD EPYC), summing to 2.7 min."]}}